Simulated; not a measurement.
{"material": "amorphous SiO₂/largely crystalline HfO₂ with an oxide layer of 50% B and 50% In", "family": "dipole layers between amorphous silica and largely crystalline hafnia", "design": {"dopant": "B", "codopant": "In", "share": 50}, "added_cations_1e14_per_cm2": {"B": 3.63, "In": 3.63}, "method": "Learned potentials made this structure. NEP89 quenched the two films, and PET-MAD relaxed them, and then, with every mass set to 25 u, melted the middle of the stack at 5000 K, held it at 3200 K for 4.5 ps, cooled it to 1400 K in 9 ps and then to 100 K, and relaxed it. r²SCAN at 500 eV (PAW, Γ point, dipole correction) then relaxed it for up to 12 steps, towards 0.12 eV/Å. Atoms tagged 0 stayed where the potentials put them, and those tagged 2 moved as one body. The undoped stacks' and crystalline oxides' values were calculated beforehand in the DFT code, with the same PAW files. A threshold shift is the vacuum step of a blank, which is the same stack with a layer of HfO₂, less this stack's.", "check_against_measurements": "This method missed its check: for six elements, differences between mean shifts were 0.32 V off, where 0.25 was allowed and predicting no change gives 0.44. That supports a large change's direction, and not its size. The other quantities are unchecked. No measured shift was compared for B. No measured shift was compared for In.", "limits": "There is no silicon channel, gate metal or fixed charge, and the layer was put at the interface by hand. The potentials have no explicit long-range electrostatics. PET-MAD's energies favour large dipoles more than r²SCAN's do, so it probably exaggerates differences between layers. The slab's free faces can set its gap. The melt's height is fixed by an assumed volume for each oxide, which the added thickness mostly repeats.", "note": "This is one small glass. Its step scatters from glass to glass by 0.6 to 1.2 V, depending on the layer, so only the mean of many is a prediction. A state's shares are as the DFT code divides it among the atoms, and another division would give other shares.", "zero_of_the_shifts": "The blank only adds HfO₂ to HfO₂, which should shift nothing, yet its vacuum step lies 0.26 ± 0.05 V from that of the stack with no layer, for an unknown cause. So the zero of these shifts is unsure by about that much, and those from the blank were mostly more negative than the measured ones. This layer's mean shift is negative from the blank and positive from the stack with no layer, so the calculation doesn't show which way it moves a threshold.", "threshold_shift_of_all_cells_V": {"mean": -0.071, "standard_error": 0.074, "cells": 126, "mean_from_the_stack_with_no_layer": 0.189}, "r2SCAN": {"vacuum_step_hafnia_less_silica_eV": -1.684, "slab_gap_eV": 3.361, "highest_filled_state_shares": {"O": 0.92, "Si": 0.0, "Hf": 0.02, "B": 0.02, "In": 0.04}, "lowest_empty_state_shares": {"O": 0.56, "Si": 0.05, "Hf": 0.04, "B": 0.01, "In": 0.34}, "threshold_shift_V": 0.718, "largest_force_left_eV_per_angstrom": 0.067, "dopants": {"B": {"effective_coordination_number": 2.93, "oxygen_bond_angstrom": 1.369, "share_of_its_oxygens_on_Si": 0.17, "share_of_its_oxygens_on_Hf": 0.67}, "In": {"effective_coordination_number": 4.82, "oxygen_bond_angstrom": 2.133, "share_of_its_oxygens_on_Si": 0.65, "share_of_its_oxygens_on_Hf": 0.41}}, "Si_O_Si_bridges": 40, "oxygens_on_one_Si": 16, "O_O_bonds": 0}, "HSE06_on_that_structure": {"vacuum_step_hafnia_less_silica_eV": -1.815, "slab_gap_eV": 4.463}, "structure_from_the_learned_potentials": {"cell_angstrom": [10.5, 10.5, 29.0], "elements": "O Si Si Si O O O Si O O O O O O O Si O O Si Si O O Si O O Si O O Si O Si O Si O Si O O O Si O O O O O Si Si O O O Si O O O O Si O O Si O O O O O Si O Si O Si Si Si O O O O Hf O O O Hf Hf O Hf O Hf Hf O O Hf O O O O Hf O O O O Hf Hf O O O Hf O O Hf O O O O Hf O Hf Hf O O Hf Hf Hf O O O O O O O O O Hf O O Hf Hf Hf Hf O O O O Hf O O O O B O O In In In O In O O O O B O O O O O B B", "tags": "00010101100101010011101101110001011110000001000010010101011110101100010112121211111222221212111212222222112122211212121121221211112122121122211111111111111111111111", "positions_angstrom": [[7.743, 0.365, 5.614], [9.655, 6.299, 8.233], [7.18, 1.645, 6.489], [9.822, 6.069, 11.193], [1.966, 5.513, 5.816], [2.678, 4.015, 9.711], [10.245, 7.582, 7.448], [2.732, 9.545, 10.325], [2.274, 0.632, 10.788], [6.762, 8.245, 5.42], [7.498, 1.3, 8.067], [10.107, 0.304, 10.647], [8.402, 5.485, 7.582], [0.217, 5.415, 17.819], [0.429, 5.288, 8.155], [0.109, 0.02, 14.628], [3.124, 0.401, 6.841], [3.268, 7.054, 7.579], [3.428, 7.407, 13.645], [1.683, 4.068, 10.971], [8.808, 4.987, 11.695], [9.973, 4.476, 5.863], [5.01, 6.491, 11.341], [3.65, 6.975, 12.092], [5.882, 6.712, 7.407], [1.189, 7.904, 15.499], [6.129, 7.681, 11.41], [6.994, 9.876, 10.151], [1.796, 0.036, 7.711], [5.55, 1.588, 6.29], [4.544, 6.226, 8.165], [1.837, 8.61, 11.233], [3.195, 3.532, 8.257], [9.388, 6.696, 9.754], [9.792, 2.356, 16.682], [8.041, 5.621, 14.519], [0.626, 2.487, 17.739], [1.057, 1.199, 8.605], [6.973, 10.341, 8.616], [4.412, 6.795, 5.28], [4.245, 4.676, 7.783], [9.366, 8.758, 5.429], [4.045, 2.17, 8.366], [4.664, 1.698, 11.956], [7.913, 9.271, 6.009], [8.308, 4.665, 6.185], [7.144, 5.593, 5.382], [2.264, 9.379, 8.756], [2.596, 3.835, 12.309], [2.872, 6.86, 6.001], [5.365, 10.351, 8.258], [4.324, 9.432, 10.61], [7.734, 9.245, 7.658], [6.125, 9.977, 12.564], [6.051, 6.814, 5.795], [0.729, 2.73, 10.852], [7.751, 3.126, 6.159], [5.856, 9.278, 11.142], [10.121, 1.314, 15.488], [4.365, 8.671, 14.001], [0.693, 9.446, 15.695], [1.903, 3.441, 7.245], [9.771, 7.404, 12.177], [0.908, 4.65, 6.722], [0.822, 5.421, 11.102], [5.669, 9.608, 14.064], [0.64, 10.018, 6.74], [0.274, 8.526, 6.248], [4.538, 0.976, 7.408], [0.795, 1.248, 10.194], [1.712, 7.989, 5.611], [1.147, 0.441, 13.437], [2.126, 7.614, 16.8], [2.018, 5.762, 21.898], [9.832, 2.507, 19.622], [9.991, 2.267, 21.692], [9.303, 3.769, 16.155], [2.019, 9.263, 21.901], [4.844, 2.172, 19.543], [9.646, 5.66, 19.542], [5.671, 3.98, 20.023], [4.947, 5.79, 19.466], [5.393, 0.422, 14.914], [3.484, 9.262, 23.298], [6.149, 0.519, 22.197], [7.264, 2.27, 21.899], [4.736, 5.768, 21.714], [6.149, 7.516, 22.197], [3.222, 2.625, 14.488], [4.779, 0.516, 23.671], [8.604, 3.941, 19.832], [7.594, 4.019, 23.715], [7.176, 0.337, 18.02], [2.988, 2.728, 18.946], [3.589, 0.383, 19.535], [7.261, 9.268, 21.902], [5.187, 5.579, 17.52], [3.484, 2.261, 23.299], [8.741, 2.267, 23.279], [10.033, 7.517, 23.646], [7.593, 0.52, 23.714], [9.99, 5.766, 21.692], [3.483, 5.762, 23.296], [4.736, 9.267, 21.715], [8.558, 9.792, 19.056], [2.147, 0.941, 18.288], [2.336, 7.511, 23.715], [9.513, 9.614, 13.767], [2.336, 4.012, 23.714], [4.78, 7.513, 23.672], [0.904, 0.512, 22.18], [3.378, 8.145, 18.742], [4.132, 4.302, 13.706], [0.904, 4.012, 22.177], [5.692, 1.904, 17.689], [2.336, 0.511, 23.72], [1.946, 4.417, 18.29], [8.741, 5.766, 23.279], [9.074, 5.781, 16.43], [0.674, 3.995, 20.02], [10.034, 4.013, 23.647], [1.427, 9.402, 18.256], [10.032, 0.516, 23.647], [4.78, 4.015, 23.673], [3.036, 5.534, 19.4], [4.737, 2.269, 21.716], [3.139, 1.007, 16.666], [6.122, 0.564, 20.025], [10.295, 9.295, 19.588], [0.269, 7.42, 20.009], [2.019, 2.26, 21.901], [4.643, 1.985, 15.797], [0.904, 7.513, 22.177], [8.74, 9.266, 23.279], [4.851, 9.242, 19.522], [7.263, 5.767, 21.9], [1.935, 7.88, 14.053], [5.821, 7.508, 20.09], [7.594, 7.516, 23.714], [6.149, 4.018, 22.198], [9.989, 9.266, 21.692], [7.851, 10.207, 16.277], [8.797, 1.804, 17.887], [0.572, 0.676, 19.971], [4.497, 4.807, 16.654], [5.728, 2.945, 13.721], [6.949, 2.567, 11.805], [8.754, 7.503, 13.971], [0.111, 9.354, 11.963], [7.427, 4.265, 12.94], [6.886, 8.699, 14.689], [2.758, 1.594, 12.731], [5.471, 5.194, 12.227], [8.314, 6.173, 18.221], [0.034, 6.785, 15.334], [3.155, 4.51, 16.766], [2.33, 8.352, 17.933], [3.755, 6.076, 14.485], [5.816, 9.446, 17.878], [4.695, 6.301, 9.77], [8.444, 7.877, 16.147], [5.128, 4.086, 15.666], [7.701, 8.956, 15.828], [5.786, 2.3, 12.42]]}, "structure_after_r2SCAN": {"cell_angstrom": [10.5, 10.5, 29.0], "elements": "O Si Si Si O O O Si O O O O O O O Si O O Si Si O O Si O O Si O O Si O Si O Si O Si O O O Si O O O O O Si Si O O O Si O O O O Si O O Si O O O O O Si O Si O Si Si Si O O O O Hf O O O Hf Hf O Hf O Hf Hf O O Hf O O O O Hf O O O O Hf Hf O O O Hf O O Hf O O O O Hf O Hf Hf O O Hf Hf Hf O O O O O O O O O Hf O O Hf Hf Hf Hf O O O O Hf O O O O B O O In In In O In O O O O B O O O O O B B", "tags": "00010101100101010011101101110001011110000001000010010101011110101100010112121211111222221212111212222222112122211212121121221211112122121122211111111111111111111111", "positions_angstrom": [[7.743, 0.365, 5.614], [9.655, 6.299, 8.233], [7.18, 1.645, 6.489], [9.766, 5.988, 11.18], [1.966, 5.513, 5.816], [2.656, 3.982, 9.718], [10.245, 7.582, 7.448], [2.694, 9.483, 10.334], [2.229, 0.565, 10.799], [6.762, 8.245, 5.42], [7.498, 1.3, 8.067], [10.068, 0.236, 10.609], [8.402, 5.485, 7.582], [-0.092, 5.238, 17.849], [0.429, 5.288, 8.155], [-0.065, -0.145, 14.606], [3.124, 0.401, 6.841], [3.268, 7.054, 7.579], [3.383, 7.283, 13.664], [1.659, 4.007, 10.979], [8.707, 4.917, 11.621], [9.973, 4.476, 5.863], [4.966, 6.419, 11.351], [3.596, 6.881, 12.102], [5.882, 6.712, 7.407], [1.029, 7.699, 15.479], [6.085, 7.617, 11.442], [6.955, 9.825, 10.146], [1.796, 0.036, 7.711], [5.55, 1.588, 6.29], [4.544, 6.226, 8.165], [1.779, 8.555, 11.232], [3.195, 3.532, 8.257], [9.384, 6.682, 9.755], [9.506, 2.143, 16.695], [7.898, 5.479, 14.469], [0.326, 2.282, 17.764], [1.057, 1.199, 8.605], [6.973, 10.341, 8.616], [4.412, 6.795, 5.28], [4.245, 4.676, 7.783], [9.366, 8.758, 5.429], [4.045, 2.17, 8.366], [4.564, 1.592, 12.056], [7.913, 9.271, 6.009], [8.308, 4.665, 6.185], [7.144, 5.593, 5.382], [2.264, 9.379, 8.756], [2.55, 3.77, 12.328], [2.872, 6.86, 6.001], [5.365, 10.351, 8.258], [4.285, 9.356, 10.611], [7.734, 9.245, 7.658], [6.065, 9.908, 12.576], [6.051, 6.814, 5.795], [0.718, 2.657, 10.872], [7.751, 3.126, 6.159], [5.819, 9.216, 11.143], [9.9, 1.097, 15.522], [4.211, 8.639, 13.967], [0.543, 9.25, 15.625], [1.903, 3.441, 7.245], [9.721, 7.295, 12.194], [0.908, 4.65, 6.722], [0.761, 5.333, 11.11], [5.557, 9.517, 14.054], [0.64, 10.018, 6.74], [0.274, 8.526, 6.248], [4.538, 0.976, 7.408], [0.762, 1.188, 10.187], [1.712, 7.989, 5.611], [0.982, 0.314, 13.434], [1.887, 7.439, 16.837], [1.632, 5.561, 21.944], [9.504, 2.29, 19.652], [9.605, 2.066, 21.737], [9.03, 3.56, 16.161], [1.633, 9.062, 21.947], [4.519, 1.976, 19.579], [9.3, 5.448, 19.557], [5.31, 3.79, 20.07], [4.579, 5.598, 19.521], [5.287, 0.31, 14.948], [3.099, 9.06, 23.344], [5.763, 0.318, 22.242], [6.878, 2.069, 21.945], [4.35, 5.567, 21.76], [5.763, 7.315, 22.242], [3.064, 2.468, 14.495], [4.394, 0.314, 23.717], [8.273, 3.722, 19.846], [7.209, 3.818, 23.761], [6.853, 0.121, 18.059], [2.714, 2.545, 18.864], [3.252, 0.209, 19.557], [6.876, 9.067, 21.947], [4.774, 5.442, 17.577], [3.098, 2.06, 23.344], [8.355, 2.066, 23.325], [9.648, 7.316, 23.692], [7.207, 0.318, 23.76], [9.604, 5.565, 21.737], [3.098, 5.561, 23.342], [4.35, 9.066, 21.761], [8.216, 9.633, 19.165], [1.837, 0.741, 18.283], [1.95, 7.31, 23.76], [9.343, 9.477, 13.729], [1.951, 3.811, 23.76], [4.394, 7.312, 23.717], [0.519, 0.311, 22.225], [3.011, 7.962, 18.849], [4.06, 4.17, 13.742], [0.519, 3.811, 22.222], [5.404, 1.693, 17.755], [1.95, 0.31, 23.765], [1.626, 4.224, 18.294], [8.355, 5.565, 23.324], [8.847, 5.594, 16.427], [0.332, 3.782, 20.041], [9.649, 3.812, 23.693], [1.08, 9.21, 18.267], [9.646, 0.315, 23.693], [4.394, 3.814, 23.718], [2.672, 5.316, 19.457], [4.351, 2.068, 21.761], [2.861, 0.766, 16.676], [5.776, 0.359, 20.077], [9.959, 9.108, 19.636], [-0.105, 7.223, 20.046], [1.633, 2.059, 21.946], [4.38, 1.772, 15.866], [0.518, 7.312, 22.222], [8.354, 9.065, 23.325], [4.511, 9.048, 19.569], [6.878, 5.566, 21.945], [1.858, 7.622, 14.088], [5.466, 7.313, 20.141], [7.209, 7.315, 23.759], [5.763, 3.816, 22.243], [9.604, 9.065, 21.737], [7.609, 9.966, 16.375], [8.497, 1.592, 17.885], [0.248, 0.48, 20.018], [4.093, 4.685, 16.688], [5.652, 2.904, 13.766], [6.874, 2.397, 11.874], [8.634, 7.361, 13.956], [0.009, 9.256, 11.928], [7.349, 4.159, 12.88], [6.735, 8.549, 14.669], [2.62, 1.486, 12.74], [5.406, 5.093, 12.203], [8.007, 5.949, 18.2], [-0.15, 6.604, 15.316], [2.726, 4.514, 16.711], [2.002, 8.168, 17.982], [3.847, 5.989, 14.503], [5.474, 9.252, 17.919], [4.671, 6.292, 9.769], [8.25, 7.668, 16.154], [4.774, 3.858, 15.81], [7.501, 8.744, 15.85], [5.699, 2.185, 12.493]]}, "run_times": ["melt and quench of 2 cells with the learned potential PET-MAD, 64 runs (164 atoms): 2,041 to 6,182 s each on 4 vCPUs (AMD EPYC, Intel Xeon).", "r²SCAN relaxation, 128 runs (164 atoms): 115 to 1,090 s each on 16 vCPUs (AMD EPYC, Intel Xeon).", "HSE06 single point, 4 runs (164 atoms): 442 to 849 s each on 16 vCPUs (AMD EPYC, Intel Xeon)."]}